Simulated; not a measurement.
{"material": "amorphous SiZrO₄ on Si", "family": "amorphous insulators on silicon, germanium and other cubic channels", "design": {"channel": "Si", "host": "Si", "guest": "Zr", "share": 0.5, "nitrogen": 0}, "what": "one cell of amorphous SiZrO₄", "formula": "Zr18O72Si18", "method": "Quenched from the melt with the learned potential PET-MAD, which also gave the vibrations, and relaxed with its cell in r²SCAN (our DFT code). The gap with vibrations is from one snapshot, so its difference from the gap at rest is noisy. A gap is at Γ. It passes over one filled level for every 20 anions, and up to as many empty ones that are spread over fewer than ten atoms. The optical permittivity is from r²SCAN in VASP.", "check_against_measurements": {"summary": "This method failed its check, against internal photoemission from one group on 12 channels and photoemission from seven groups on silicon. Between channels, a change in the insulator's conduction edge over the channel's valence edge was 0.68 eV off (root mean square), where 0.5 was allowed and predicting no change gives 0.70. A change of insulator was 0.69 eV off for electrons, against 0.64, and 0.87 for holes, against 0.92. Without silica, both were about twice as far off as predicting no change. Against internal photoemission, the conduction edges of insulators other than silica lay 0.5 eV too low on silicon, on average, and 0.5 eV too high on germanium. Barriers for holes were 0.7 eV too high on average, and Al₂O₃'s and HfO₂'s on silicon 0.9 to 2.3 eV too high. Nine of the alloy channels weren't compared, SiGe among them. The channel's gap, which the barrier for electrons subtracts, is unchecked, as are the density, the permittivity and the bonds.", "properties": {}}, "caveats": ["By our own rule, a cell is partly crystallised if its cations' strongest Bragg peak is over half a perfect crystal's. Glassy ones have 0.15 to 0.4 of it, and some lie between.", "The hybrid's gaps of these glasses can miss those of real films by about 2 eV either way. Silica's is 9.9 eV against a measured 8.9 (Afanas'ev and Stesmans, 2000)."], "quench_ps": 13.8, "partly_crystallised": false, "density_g_cm3": 3.43, "optical_permittivity_zz": 2.902, "gap_ev": {"r2scan": 4.677, "hse06": 5.825, "dielectric_dependent_pbe0": 7.557, "dielectric_dependent_pbe0_with_vibrations": 7.346}, "cations": {"Si": {"anions_around": 4.0, "median_bond_angstrom": 1.625}, "Zr": {"anions_around": 5.944, "median_bond_angstrom": 2.101}}, "largest_force_left_ev_angstrom": 0.059, "structure_from_learned_potential": {"lattice_angstrom": [[11.76, 0.0, 0.0], [0.0, 11.76, 0.0], [0.0, 0.0, 11.76]], "sites_fractional": [["Zr", 0.514, 0.9166, 0.1074], ["O", 0.0103, 0.8006, 0.3015], ["O", 0.448, 0.0449, 0.9929], ["Zr", 0.1412, 0.3962, 0.6364], ["Si", 0.7538, 0.6556, 0.0074], ["Zr", 0.6295, 0.6244, 0.2739], ["O", 0.6668, 0.6263, 0.1086], ["Zr", 0.3315, 0.808, 0.5839], ["Si", 0.2898, 0.1588, 0.5116], ["O", 0.3986, 0.259, 0.8], ["Si", 0.7623, 0.219, 0.8938], ["O", 0.7691, 0.9556, 0.6976], ["O", 0.8633, 0.1443, 0.8272], ["Si", 0.9889, 0.0343, 0.0421], ["Si", 0.0956, 0.9737, 0.5664], ["Si", 0.4833, 0.0511, 0.6405], ["Zr", 0.4299, 0.3459, 0.6235], ["O", 0.594, 0.6108, 0.475], ["Si", 0.3962, 0.7522, 0.3057], ["O", 0.5216, 0.0589, 0.7737], ["O", 0.118, 0.5523, 0.5831], ["O", 0.825, 0.3104, 0.4254], ["O", 0.348, 0.1392, 0.3905], ["Zr", 0.1621, 0.2283, 0.0986], ["O", 0.0032, 0.4409, 0.3821], ["O", 0.9818, 0.9419, 0.94], ["Si", 0.6429, 0.3651, 0.71], ["O", 0.7629, 0.4311, 0.722], ["O", 0.409, 0.1587, 0.5922], ["O", 0.0608, 0.4394, 0.7978], ["O", 0.8875, 0.3815, 0.1985], ["O", 0.836, 0.512, 0.5138], ["O", 0.4245, 0.9933, 0.2269], ["O", 0.3865, 0.6417, 0.577], ["Zr", 0.9964, 0.2813, 0.8667], ["O", 0.7286, 0.8433, 0.5098], ["O", 0.6472, 0.4573, 0.2792], ["O", 0.3894, 0.8216, 0.4256], ["O", 0.0832, 0.3722, 0.9912], ["Si", 0.4594, 0.576, 0.477], ["O", 0.9153, 0.5953, 0.7324], ["O", 0.1096, 0.3382, 0.2148], ["O", 0.6557, 0.2716, 0.8161], ["O", 0.1672, 0.6822, 0.7781], ["Zr", 0.7516, 0.3259, 0.2782], ["O", 0.8451, 0.3199, 0.9362], ["O", 0.6655, 0.9672, 0.1321], ["O", 0.8667, 0.0598, 0.0959], ["O", 0.8744, 0.6782, 0.0722], ["Si", 0.0039, 0.6405, 0.0886], ["O", 0.2321, 0.8676, 0.9271], ["O", 0.8142, 0.9728, 0.2964], ["Si", 0.9122, 0.4018, 0.4814], ["O", 0.2768, 0.1537, 0.1871], ["O", 0.0871, 0.006, 0.1316], ["Zr", 0.5157, 0.1652, 0.9032], ["O", 0.4806, 0.611, 0.8624], ["O", 0.5319, 0.4443, 0.7262], ["O", 0.219, 0.9756, 0.3161], ["O", 0.5097, 0.7738, 0.2253], ["O", 0.2737, 0.2444, 0.9726], ["O", 0.7632, 0.6949, 0.3488], ["Si", 0.3182, 0.0622, 0.2796], ["O", 0.491, 0.8435, 0.9449], ["O", 0.2812, 0.7614, 0.234], ["O", 0.4376, 0.4431, 0.486], ["O", 0.9851, 0.3462, 0.5845], ["O", 0.2528, 0.2872, 0.544], ["Zr", 0.0956, 0.7817, 0.9008], ["Zr", 0.3674, 0.9293, 0.8493], ["Zr", 0.7558, 0.6568, 0.5266], ["Zr", 0.3346, 0.5939, 0.7845], ["O", 0.3021, 0.4502, 0.6948], ["O", 0.919, 0.7349, 0.5305], ["Si", 0.0095, 0.4267, 0.2453], ["Zr", 0.577, 0.7396, 0.8259], ["O", 0.6746, 0.1506, 0.974], ["Si", 0.7647, 0.0444, 0.1905], ["O", 0.7095, 0.7627, 0.9334], ["Si", 0.6703, 0.9119, 0.6123], ["O", 0.5992, 0.2887, 0.6057], ["O", 0.0805, 0.7562, 0.0814], ["O", 0.0371, 0.157, 0.988], ["Si", 0.2723, 0.2088, 0.8391], ["O", 0.0434, 0.5943, 0.9605], ["O", 0.3832, 0.9567, 0.6496], ["Si", 0.7908, 0.5579, 0.7723], ["O", 0.0389, 0.0221, 0.6832], ["O", 0.1951, 0.0657, 0.5384], ["O", 0.4294, 0.6194, 0.345], ["O", 0.2499, 0.5187, 0.9168], ["O", 0.1587, 0.8462, 0.5847], ["O", 0.7177, 0.169, 0.2251], ["O", 0.7717, 0.5569, 0.9096], ["Zr", 0.032, 0.6818, 0.6486], ["O", 0.704, 0.647, 0.7087], ["O", 0.1571, 0.2515, 0.7736], ["O", 0.9841, 0.8128, 0.7705], ["Zr", 0.9132, 0.9722, 0.7767], ["Zr", 0.8838, 0.8572, 0.3972], ["Si", 0.1191, 0.4846, 0.9166], ["O", 0.5914, 0.0178, 0.5646], ["O", 0.2804, 0.0734, 0.8249], ["O", 0.9936, 0.9614, 0.4771], ["O", 0.5811, 0.8343, 0.6824], ["O", 0.3723, 0.7736, 0.7561], ["O", 0.0338, 0.5516, 0.1861], ["Zr", 0.1396, 0.8603, 0.2224]]}, "structure_after_r2scan": {"lattice_angstrom": [[11.377, 0.058, 0.161], [0.058, 11.897, 0.107], [0.161, 0.107, 11.804]], "sites_fractional": [["Zr", 0.5199, 0.9139, 0.1069], ["O", 0.0208, 0.8111, 0.2922], ["O", 0.4308, 0.0342, 0.9965], ["Zr", 0.1349, 0.4011, 0.6304], ["Si", 0.7597, 0.6592, 0.0035], ["Zr", 0.6398, 0.63, 0.2734], ["O", 0.6684, 0.6314, 0.1061], ["Zr", 0.3524, 0.8108, 0.5968], ["Si", 0.2902, 0.1597, 0.5081], ["O", 0.3883, 0.2549, 0.7817], ["Si", 0.7421, 0.2175, 0.902], ["O", 0.754, 0.9273, 0.7126], ["O", 0.841, 0.1397, 0.8311], ["Si", 0.9879, 0.0417, 0.0339], ["Si", 0.0975, 0.9714, 0.5716], ["Si", 0.484, 0.0573, 0.6507], ["Zr", 0.4242, 0.3444, 0.616], ["O", 0.5973, 0.6186, 0.4697], ["Si", 0.4027, 0.7608, 0.312], ["O", 0.5188, 0.0665, 0.7828], ["O", 0.117, 0.5549, 0.5733], ["O", 0.8131, 0.3064, 0.4294], ["O", 0.3497, 0.1432, 0.3856], ["Zr", 0.1625, 0.2163, 0.0924], ["O", 0.0044, 0.424, 0.3833], ["O", 0.9716, 0.9403, 0.9475], ["Si", 0.631, 0.3747, 0.7235], ["O", 0.7563, 0.4362, 0.7318], ["O", 0.4121, 0.1583, 0.586], ["O", 0.0588, 0.4402, 0.7974], ["O", 0.88, 0.3776, 0.2038], ["O", 0.8314, 0.5082, 0.5109], ["O", 0.4369, 0.9969, 0.2291], ["O", 0.3923, 0.6403, 0.5857], ["Zr", 0.9837, 0.2845, 0.8626], ["O", 0.7342, 0.8473, 0.5055], ["O", 0.6433, 0.4639, 0.283], ["O", 0.3927, 0.8265, 0.4314], ["O", 0.0863, 0.362, 0.9856], ["Si", 0.4605, 0.5796, 0.4772], ["O", 0.9198, 0.5967, 0.7233], ["O", 0.1059, 0.3228, 0.2088], ["O", 0.6345, 0.2828, 0.8309], ["O", 0.175, 0.6746, 0.7777], ["Zr", 0.7383, 0.3238, 0.2839], ["O", 0.8308, 0.3131, 0.9435], ["O", 0.6748, 0.9669, 0.1277], ["O", 0.8699, 0.0779, 0.1006], ["O", 0.8828, 0.6765, 0.0688], ["Si", 0.0133, 0.6324, 0.0928], ["O", 0.2259, 0.8648, 0.9338], ["O", 0.817, 0.9784, 0.2964], ["Si", 0.9043, 0.3937, 0.4829], ["O", 0.2934, 0.1624, 0.1785], ["O", 0.0978, 0.0257, 0.1175], ["Zr", 0.4857, 0.1701, 0.9151], ["O", 0.5006, 0.6123, 0.8675], ["O", 0.5123, 0.453, 0.7287], ["O", 0.2174, 0.9863, 0.3039], ["O", 0.525, 0.7785, 0.2355], ["O", 0.2855, 0.2343, 0.9621], ["O", 0.7767, 0.6973, 0.3471], ["Si", 0.3251, 0.0693, 0.2742], ["O", 0.4984, 0.8454, 0.9451], ["O", 0.2959, 0.7787, 0.2279], ["O", 0.4419, 0.4476, 0.4827], ["O", 0.9733, 0.3433, 0.5911], ["O", 0.2502, 0.287, 0.5392], ["Zr", 0.097, 0.7677, 0.8998], ["Zr", 0.3645, 0.9294, 0.8575], ["Zr", 0.7641, 0.6577, 0.5243], ["Zr", 0.3578, 0.5806, 0.78], ["O", 0.2953, 0.4482, 0.6866], ["O", 0.9283, 0.7345, 0.5248], ["Si", 0.0081, 0.415, 0.2462], ["Zr", 0.5806, 0.7463, 0.8207], ["O", 0.6477, 0.1545, 0.985], ["Si", 0.7629, 0.05, 0.1928], ["O", 0.7202, 0.7655, 0.9266], ["Si", 0.6659, 0.9054, 0.6092], ["O", 0.6, 0.3003, 0.6165], ["O", 0.0925, 0.7455, 0.0839], ["O", 0.0377, 0.1567, 0.9685], ["Si", 0.2614, 0.2043, 0.828], ["O", 0.0567, 0.585, 0.9658], ["O", 0.3825, 0.962, 0.6627], ["Si", 0.7929, 0.5617, 0.7721], ["O", 0.028, 0.016, 0.6854], ["O", 0.1964, 0.0654, 0.5403], ["O", 0.4205, 0.6267, 0.3505], ["O", 0.2635, 0.5025, 0.907], ["O", 0.1677, 0.8478, 0.5943], ["O", 0.7048, 0.1685, 0.2307], ["O", 0.7807, 0.56, 0.9095], ["Zr", 0.0435, 0.6876, 0.6444], ["O", 0.7046, 0.6502, 0.7068], ["O", 0.1454, 0.2495, 0.766], ["O", 0.9838, 0.8094, 0.7767], ["Zr", 0.9016, 0.9652, 0.7861], ["Zr", 0.8903, 0.8617, 0.3943], ["Si", 0.1267, 0.4748, 0.9129], ["O", 0.5972, 0.0222, 0.5741], ["O", 0.2696, 0.0703, 0.8249], ["O", 0.9994, 0.9581, 0.4783], ["O", 0.5629, 0.8217, 0.6569], ["O", 0.3802, 0.7688, 0.7688], ["O", 0.0353, 0.541, 0.1902], ["Zr", 0.1487, 0.8713, 0.2057]]}, "run_times": ["r²SCAN and HSE06 on the channel's crystal in our DFT code (8 atoms): 26 s on 16 vCPUs (Intel Xeon).", "melt, quench and vibrations of the glass with PET-MAD, 6 runs (108 atoms): 3,154 to 3,234 s each on 4 vCPUs (AMD EPYC).", "r²SCAN relaxation of the glass in our DFT code, 6 runs (108 atoms): 109 to 678 s each on 16 vCPUs (AMD EPYC, Intel Xeon).", "levels of the glass in our DFT code, once with HSE06 and twice with dielectric-dependent PBE0, 6 runs (108 atoms): 219 to 726 s each on 16 vCPUs (AMD EPYC, Intel Xeon).", "melt and quench of the insulator on the channel with PET-MAD, 10 runs (224 atoms): 966 to 2,004 s each on 16 vCPUs (AMD EPYC, Intel Xeon).", "r²SCAN relaxation of the stack in our DFT code, 10 runs (224 atoms): 88 to 419 s each on 16 vCPUs (AMD EPYC, Intel Xeon)."]}